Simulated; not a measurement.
{"formula": "NiAl", "space_group": "Pm-3m", "property": "surface energy and work function", "of": {"face": "(1 0 0)", "terminations": ["Al, with Ni at 1.43 Å beneath it as cut", "Ni, with Al at 1.43 Å beneath it as cut"]}, "method": {"name": "r²SCAN on a slab", "program": "dft", "known_error": "In our r²SCAN tests, work functions were 0.2 eV too low on average and up to 0.7 (37 faces of 16 crystals), and five elements' mean surface energies within 21% of measurement; compounds' are untested."}, "notes": ["The slab has no spin, so any moment that Ni would take up at the face is left out.", "The surface stress is rough: in our test on one face of a metal, it went from 0.8 to 1.9 N/m with the mesh and the thickness.", "The cut breaks 48.8 Ni–Al (2.48 Å), 12.2 Al–Al (2.86 Å) and 12.2 Ni–Ni (2.86 Å) bonds per nm², for the two new faces together.", "The slab's two sides differ, so its energy and stress are their means, and any pair of numbers is in the order of the terminations.", "The slab is bare and stoichiometric. A learned potential (PET-OMat) chose its cut and starting positions, from which r²SCAN relaxed it, with its middle held. A reconstruction may have been missed, and no other thickness was tried."], "caution": "The crystal's structure or ground state is in some doubt; see the notes after the results.", "values": {"mean_surface_energy_J_per_m2": 2.6, "work_function_eV": [3.9, 4.65], "mean_tensile_surface_stress_averaged_over_directions_N_per_m": 2.2, "outer_atoms_move_out_from_slab_middle_A": [{"Al": -0.03}, {"Ni": -0.11}]}, "measured": ["The measured work function is 4.81 eV, of the clean (110) face, by photoemission, on a single crystal (Hanbicki et al., arXiv:cond-mat/0205623, 2002).", "A measured value depends on the face, and on how clean and flat the surface was.", "Measured on NiAl (CsCl structure (B2), Pm-3m): work function 4.81 eV ((110) face, photoemission low-energy cutoff).", "Measured on NiAl (Pm-3m): work function 4.8 eV (single crystal, (110) face)."], "structure": {"cell": {"a": 2.863}, "sites": [["Ni", "1a", 0, 0, 0], ["Al", "1b", 0.5, 0.5, 0.5]], "relaxed_in": "r²SCAN", "starting_structure": "a measured one from the Crystallography Open Database", "slab": {"atoms": 10, "thickness_A": 14.3, "surface_cell": {"a": 2.86, "b": 2.86, "gamma": 90.0}}}, "ground_state": {"method": "r²SCAN", "program": "dft", "energy_above_hull_meV_per_atom": 0, "magnetic_order": "none"}, "notes_on_the_results": {"notes": ["Another cut of this face gives 2.59 J/m².", "Another cut of this face gives 2.51 J/m².", "The remaining notes are on the crystal's structure and ground state.", "Learned potentials relaxed some other structures of this formula and put them higher, and DFT didn't calculate them, so one may still be lower."]}, "run_times": {"this_property": ["The learned potential PET-OMat, screening and relaxations of candidate slabs, 3 runs (at most 112 atoms): from 18 s (1 face) to 41 s (7 faces) on 16 vCPUs (AMD EPYC), summing to 90 s.", "r²SCAN relaxation in a fixed cell, 5 runs (cell with vacuum, 4 steps): from 41 s (20 atoms, 91 k-points) to 2.4 min (16 atoms, 117 k-points) on 16 vCPUs (Intel Xeon), summing to 9.4 min.", "r²SCAN relaxation in a fixed cell (10 atoms, 169 k-points, cell with vacuum, 4 steps): 2.7 min on 4 vCPUs (Intel Xeon).", "r²SCAN single point, 5 runs (cell with vacuum): from 21 s (20 atoms, 190 k-points) to 2.5 min (36 atoms, 112 k-points) on 16 vCPUs (Intel Xeon), summing to 5.3 min.", "r²SCAN single point, 6 runs: from 14 s (2 atoms, 8,303 k-points) to 62 s (2 atoms, 8,778 k-points) on 4 vCPUs (Intel Xeon), summing to 4.0 min.", "Together these used 4.8 vCPU-hours.", "These runs were for 6 cuts of its faces together."]}}